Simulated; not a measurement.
{"formula": "BaCaSi", "space_group": "P4/nmm", "property": "Seebeck coefficient against doping and temperature", "of": {"carriers": "holes"}, "method": {"name": "Boltzmann equation at a constant relaxation time, on HSE06's bands with spin–orbit coupling, as our own script fitted them to its levels and r²SCAN's", "program": "The DFT code and BoltzTraP2 26.3.1", "known_error": "In our tests on 16 doped crystals with gaps under 1 eV in r²SCAN, it missed 66 measured coefficients by 20 μV/K in the median, and nine in ten by under 70."}, "notes": ["BoltzTraP2 interpolated the bands from 126 k-points that symmetry leaves distinct, and misses further points near the edges by about 2 meV.", "The undoped values hang on the gap, and the coefficient above all on the assumption that electrons and holes have the same relaxation time. At 300 K they hold only for a perfect crystal, since a real one's defects can outnumber so few carriers.", "Each mass is that of one parabolic band with as many holes and the same conductivity or Seebeck coefficient. Those are of the holes alone, and count the undoped crystal's own among them.", "The values without an axis are for grains of all orientations side by side.", "While one sign of carrier conducts, the coefficient depends on how the relaxation time changes with energy, and not on its length. The second set of values has scattering in proportion to the density of states, which in doped crystals missed measurements by more, nearly always falling short, and sometimes had the wrong sign.", "Doping only moves the Fermi level in the static crystal's bands, which is crude at 10²¹ per cm³. Phonon drag and polarons are left out, and whether the crystal can be so doped or so heated isn't calculated."], "caution": "Some of these results are doubtful; see the notes after them.", "structure": {"origin_choice": 2, "cell": {"a": 5.058, "c": 7.921}, "sites": [["Ba", "2c", 0.25, 0.25, 0.3632], ["Ca", "2a", 0.75, 0.25, 0], ["Si", "2c", 0.25, 0.25, 0.7825]], "relaxed_in": "r²SCAN", "starting_structure": "a calculated one from the Alexandria database"}, "values": {"net_doping_per_cm3": [1e+18, 1e+19, 1e+20, 1e+21], "seebeck_coefficient_microvolt_per_K": {"300 K": [560, 367, 199, 59], "600 K": [-10, 457, 290, 127], "900 K": [-177, 32, 340, 181]}, "seebeck_coefficient_with_scattering_by_density_of_states_microvolt_per_K": {"300 K": [426, 237, 107, 26], "600 K": [-406, 133, 196, 56], "900 K": [-262, -290, 73, 90]}, "seebeck_coefficient_by_axis_microvolt_per_K": {"a": {"300 K": [560, 367, 202, 57], "600 K": [-29, 452, 286, 114], "900 K": [-193, 3, 327, 167]}, "c": {"300 K": [564, 367, 183, 77], "600 K": [204, 499, 324, 206], "900 K": [39, 299, 414, 247]}}, "conductivity_over_relaxation_time_1e18_per_ohm_m_s": {"300 K": [0.023, 0.23, 2.1, 18], "600 K": [0.058, 0.2, 1.9, 16], "900 K": [0.57, 0.45, 1.7, 14]}, "conductivity_over_relaxation_time_by_axis_1e18_per_ohm_m_s": {"a": {"300 K": [0.031, 0.3, 2.8, 25], "600 K": [0.08, 0.27, 2.5, 21], "900 K": [0.79, 0.61, 2.1, 18]}, "c": {"300 K": [0.0076, 0.075, 0.72, 4.9], "600 K": [0.014, 0.067, 0.65, 6.6], "900 K": [0.12, 0.13, 0.72, 7.6]}}, "undoped_seebeck_coefficient_microvolt_per_K": {"300 K": -552, "600 K": -282, "900 K": -192}, "undoped_seebeck_coefficient_with_scattering_by_density_of_states_microvolt_per_K": {"300 K": -748, "600 K": -384, "900 K": -256}, "undoped_seebeck_coefficient_by_axis_microvolt_per_K": {"a": {"300 K": -566, "600 K": -292, "900 K": -207}, "c": {"300 K": -358, "600 K": -144, "900 K": 9}}, "undoped_conductivity_over_relaxation_time_1e18_per_ohm_m_s": {"300 K": 0.00037, "600 K": 0.08, "900 K": 0.6}, "undoped_conductivity_over_relaxation_time_by_axis_1e18_per_ohm_m_s": {"a": {"300 K": 0.00052, "600 K": 0.11, "900 K": 0.84}, "c": {"300 K": 7.2e-05, "600 K": 0.016, "900 K": 0.12}}, "undoped_carriers_of_each_sign_per_cm3": {"300 K": 2400000000000000.0, "600 K": 6.3e+17, "900 K": 5.8e+18}, "fermi_level_below_the_valence_band_top_eV": {"300 K": [-0.09, -0.03, 0.04, 0.18], "600 K": [-0.25, -0.14, -0.02, 0.15], "900 K": [-0.32, -0.26, -0.1, 0.11]}, "conductivity_mass_in_electron_masses": {"300 K": [1.2, 1.2, 1.3, 1.5], "600 K": [1.4, 1.4, 1.5, 1.7], "900 K": [1.7, 1.7, 1.7, 1.9]}, "seebeck_mass_in_electron_masses": {"300 K": [1.7, 1.7, 2.1, 2.0], "600 K": [2.1, 2.1, 2.2, 2.4], "900 K": [2.4, 2.4, 2.5, 2.7]}, "highest_power_factor_over_relaxation_time_1e10_W_per_m_K2_s": {"300 K": 10, "600 K": 26, "900 K": 48}, "doping_at_that_power_factor_per_cm3": {"300 K": 3e+20, "600 K": 1e+21, "900 K": 1e+21}, "seebeck_coefficient_at_that_power_factor_microvolt_per_K": {"300 K": 132, "600 K": 127, "900 K": 181}, "gap_of_these_bands_eV": 0.44}, "ground_state": {"method": "r²SCAN", "program": "dft", "energy_above_hull_meV_per_atom": 0, "magnetic_order": "none"}, "notes_on_the_results": {"notes": ["The bands are r²SCAN's, corrected by a fit to HSE06's own levels at 58 k-points. Near the edges the fit misses a point that is left out of it by about 5 meV, on average.", "The bands have a gap of 0.44 eV, against a gap of 0.19 eV in r²SCAN with spin–orbit coupling.", "Within 0.3 eV of their top, the valence bands have maxima at Γ (one valley) and at Γ (one valley, 0.06 eV lower).", "The undoped crystal's own electrons and holes change the coefficient by 10 μV/K or more up to 10¹⁹ per cm³ at 600 K and up to 10²⁰ at 900 K, and the second set's often at heavier doping and lower temperature too. Those values, of which some even have their sign reversed, hang on the gap, and on giving electrons and holes the same relaxation time.", "The highest power factor is sought among the dopings of 10¹⁷ to 10²¹ per cm³ that give the coefficient the carriers' own sign, and leave the Fermi level within 0.5 eV of the gap. At 600 and 900 K it is still rising at one of those limits.", "The remaining notes are on the crystal's structure and ground state.", "In r²SCAN, a gap as narrow as this crystal's is often half the real one, or less."]}, "run_times": {"this_property": ["r²SCAN+SOC single point with band energies, 3 runs (6 atoms, 96 k-points): from 5 s (bands at 30 k-points) to 10 s (bands at 57 k-points) on 16 vCPUs (AMD EPYC), summing to 21 s.", "r²SCAN+SOC single point with band energies, 5 runs (6 atoms, 96 k-points): from 14 s (bands at 11 k-points) to 33 s (bands at 10 k-points) on 4 vCPUs (Intel Xeon), summing to 1.7 min.", "Gaussian-process model of a hybrid's correction to the bands, 3 runs: 1 s each on 4 vCPUs, summing to 3 s.", "HSE06+SOC single point with band energies, 2 runs (6 atoms, 32 k-points, light settings): 47 s (bands at 20 k-points) and 76 s (bands at 28 k-points) on 16 vCPUs (AMD EPYC).", "BoltzTraP2, band interpolation and Boltzmann transport (6 atoms, 9 bands, 126 irreducible k-points): 6 s on 4 vCPUs (Intel Xeon).", "BoltzTraP2, band interpolation and search for valleys (6 atoms, 9 bands, 126 irreducible k-points): 5 s on 4 vCPUs (Intel Xeon).", "Together these used 46 vCPU-minutes."]}}